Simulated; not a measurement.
{"material": "amorphous SiO₂/largely crystalline HfO₂ with an oxide layer of 50% Po and 50% Ta", "family": "dipole layers between amorphous silica and largely crystalline hafnia", "design": {"dopant": "Po", "codopant": "Ta", "share": 50}, "added_cations_1e14_per_cm2": {"Po": 3.63, "Ta": 3.63}, "method": "Learned potentials made this structure. NEP89 quenched the two films, and PET-MAD relaxed them, and then, with every mass set to 25 u, melted the middle of the stack at 5000 K, held it at 3200 K for 4.5 ps, cooled it to 1400 K in 9 ps and then to 100 K, and relaxed it. r²SCAN at 500 eV (PAW, Γ point, dipole correction) then relaxed it for up to 12 steps, towards 0.12 eV/Å. Atoms tagged 0 stayed where the potentials put them, and those tagged 2 moved as one body. The undoped stacks' and crystalline oxides' values were calculated beforehand in the DFT code, with the same PAW files. A threshold shift is the vacuum step of a blank, which is the same stack with a layer of HfO₂, less this stack's.", "check_against_measurements": "This method missed its check: for six elements, differences between mean shifts were 0.32 V off, where 0.25 was allowed and predicting no change gives 0.44. That supports a large change's direction, and not its size. The other quantities are unchecked. No measured shift was compared for Po.", "limits": "There is no silicon channel, gate metal or fixed charge, and the layer was put at the interface by hand. The potentials have no explicit long-range electrostatics. PET-MAD's energies favour large dipoles more than r²SCAN's do, so it probably exaggerates differences between layers. The slab's free faces can set its gap. The melt's height is fixed by an assumed volume for each oxide, which the added thickness mostly repeats.", "note": "This is one small glass. Its step scatters from glass to glass by 0.6 to 1.2 V, depending on the layer, so only the mean of many is a prediction. A state's shares are as the DFT code divides it among the atoms, and another division would give other shares.", "zero_of_the_shifts": "The blank only adds HfO₂ to HfO₂, which should shift nothing, yet its vacuum step lies 0.26 ± 0.05 V from that of the stack with no layer, for an unknown cause. So the zero of these shifts is unsure by about that much, and those from the blank were mostly more negative than the measured ones.", "threshold_shift_of_all_cells_V": {"mean": -0.796, "standard_error": 0.076, "cells": 125, "mean_from_the_stack_with_no_layer": -0.512}, "r2SCAN": {"vacuum_step_hafnia_less_silica_eV": -1.526, "slab_gap_eV": 3.105, "highest_filled_state_shares": {"O": 0.95, "Si": 0.0, "Hf": 0.05, "Po": 0.0, "Ta": 0.0}, "lowest_empty_state_shares": {"O": 0.49, "Si": 0.02, "Hf": 0.03, "Po": 0.42, "Ta": 0.04}, "threshold_shift_V": -0.398, "largest_force_left_eV_per_angstrom": 0.113, "dopants": {"Po": {"effective_coordination_number": 4.02, "oxygen_bond_angstrom": 2.112, "share_of_its_oxygens_on_Si": 0.25, "share_of_its_oxygens_on_Hf": 0.5}, "Ta": {"effective_coordination_number": 4.63, "oxygen_bond_angstrom": 1.918, "share_of_its_oxygens_on_Si": 0.05, "share_of_its_oxygens_on_Hf": 0.75}}, "Si_O_Si_bridges": 46, "oxygens_on_one_Si": 5, "O_O_bonds": 0}, "structure_from_the_learned_potentials": {"cell_angstrom": [10.5, 10.5, 30.0], "elements": "O O O O O Si O Si O O O O Si O Si O Si O Si O O O O Si O Si Si Si O Si O O O Si O Si Si O Si Si O O Si O O Si O Si O O O O O O O Si Si O O O O Si O O O O O O Si O O Si O O O O Hf O Hf Hf Hf Hf O O O O O O O Hf O O O O O O Hf O Hf Hf O O O O O O Hf O O O O Hf O Hf O O O Hf O Hf O O O O Hf O O O O O Hf Hf Hf O O Hf Hf O O Hf O Hf Hf Hf O O O O O O Po O Po Po Ta O O Po O O O O O O Ta Ta O Ta O O", "tags": "11101000101010011001111111101001000111111101001000110011101000000100001011211122222121222121112122121111212211212121222222112212221211111211211211111111111111111111111111", "positions_angstrom": [[4.14, 1.82, 10.58], [2.628, 7.926, 10.245], [5.509, 6.161, 11.445], [7.817, 4.798, 8.172], [0.076, 4.256, 12.286], [1.522, 1.25, 6.421], [5.402, 3.393, 7.915], [4.64, 0.647, 6.552], [6.116, 10.202, 13.188], [2.52, 8.545, 5.601], [3.97, 4.694, 9.92], [1.077, 5.396, 6.902], [4.434, 0.502, 9.653], [9.558, 6.74, 8.133], [8.636, 4.002, 7.016], [9.487, 0.974, 9.48], [2.86, 7.733, 11.866], [3.071, 0.876, 6.307], [10.462, 2.067, 8.775], [4.172, 8.408, 12.563], [1.581, 8.336, 12.696], [7.481, 6.76, 9.763], [5.146, 3.904, 16.648], [9.583, 5.522, 11.836], [10.061, 1.641, 12.006], [0.0, 8.404, 12.32], [6.589, 9.826, 11.655], [1.106, 8.886, 6.319], [7.973, 5.744, 12.138], [4.436, 5.568, 5.92], [0.708, 10.421, 5.858], [0.67, 2.872, 10.007], [4.964, 9.688, 5.919], [10.241, 6.297, 6.714], [1.336, 2.779, 5.816], [5.803, 1.149, 13.965], [4.204, 5.241, 11.416], [7.868, 0.284, 11.401], [3.726, 2.427, 12.047], [9.41, 0.485, 11.023], [2.951, 6.107, 11.953], [9.466, 5.062, 10.23], [2.011, 4.146, 6.448], [10.235, 9.621, 11.286], [1.316, 8.785, 7.945], [4.153, 4.334, 8.4], [2.1, 2.498, 12.192], [5.995, 3.208, 6.391], [0.04, 7.7, 5.936], [4.352, 5.691, 7.541], [10.207, 7.012, 11.596], [7.923, 1.779, 16.5], [7.597, 3.036, 6.285], [9.241, 5.176, 6.046], [3.016, 10.257, 9.44], [0.619, 2.862, 11.622], [6.995, 6.732, 11.303], [9.753, 3.099, 7.757], [7.06, 8.299, 11.709], [5.626, 4.54, 5.526], [3.855, 8.33, 7.84], [4.02, 8.399, 6.21], [4.667, 7.1, 5.474], [5.421, 1.825, 5.787], [1.115, 1.322, 7.966], [5.503, 10.117, 10.503], [2.792, 3.655, 7.801], [5.012, 0.698, 8.137], [2.661, 8.774, 8.862], [3.067, 4.83, 5.406], [4.344, 3.901, 12.284], [8.626, 5.834, 9.102], [5.347, 10.233, 18.055], [7.137, 2.051, 13.859], [2.22, 1.946, 24.593], [9.787, 8.852, 17.023], [4.122, 10.279, 19.737], [9.196, 2.936, 20.816], [7.47, 8.343, 24.166], [2.218, 5.757, 23.07], [0.469, 8.344, 24.168], [0.47, 3.093, 24.168], [7.47, 6.87, 22.778], [9.222, 0.287, 20.938], [0.469, 9.595, 22.583], [2.275, 0.228, 20.777], [0.47, 1.622, 22.778], [5.72, 7.198, 24.592], [0.47, 4.345, 22.585], [7.604, 4.184, 20.428], [9.217, 9.637, 24.539], [5.785, 3.63, 20.841], [2.233, 5.322, 21.007], [0.203, 0.648, 16.061], [9.218, 1.946, 24.591], [4.008, 1.841, 19.567], [3.97, 8.343, 24.169], [7.468, 1.621, 22.777], [7.094, 3.914, 17.188], [5.718, 5.757, 23.07], [2.594, 2.319, 16.878], [0.214, 2.942, 18.751], [5.833, 10.496, 20.847], [7.874, 0.115, 18.665], [2.219, 7.197, 24.594], [9.424, 8.396, 20.076], [5.718, 0.508, 23.067], [9.219, 7.196, 24.593], [9.972, 2.896, 14.654], [9.155, 5.485, 20.898], [3.967, 4.343, 22.587], [0.713, 9.414, 20.499], [7.469, 9.594, 22.582], [2.554, 6.736, 19.574], [3.967, 9.593, 22.584], [2.064, 8.828, 15.916], [2.217, 9.638, 24.542], [2.218, 0.508, 23.068], [0.469, 6.871, 22.779], [9.219, 0.508, 23.067], [5.719, 1.947, 24.592], [5.718, 4.389, 24.544], [2.829, 3.976, 18.697], [0.327, 0.348, 18.875], [7.469, 3.093, 24.168], [3.969, 1.621, 22.779], [7.667, 2.882, 18.779], [3.969, 6.87, 22.782], [7.467, 4.344, 22.585], [2.216, 4.388, 24.545], [9.239, 1.614, 19.301], [9.219, 5.758, 23.069], [7.593, 9.535, 20.413], [2.604, 10.451, 18.138], [1.943, 4.712, 15.595], [2.027, 1.842, 18.912], [3.84, 3.767, 20.532], [9.218, 4.386, 24.541], [3.199, 6.173, 17.508], [10.328, 4.712, 15.291], [5.72, 9.639, 24.541], [0.419, 4.225, 20.457], [2.228, 6.856, 15.986], [3.969, 3.093, 24.169], [6.817, 7.892, 19.583], [6.713, 7.167, 14.11], [4.409, 1.608, 13.269], [5.536, 0.808, 15.533], [1.913, 2.834, 20.754], [9.539, 8.751, 13.641], [8.575, 7.534, 15.004], [8.592, 4.789, 16.295], [9.758, 7.158, 18.367], [9.005, 1.202, 14.743], [5.528, 6.942, 18.63], [4.113, 8.19, 19.226], [0.232, 6.479, 16.338], [5.009, 8.227, 14.55], [1.978, 8.008, 20.937], [0.697, 5.768, 19.083], [7.43, 9.396, 15.84], [1.116, 8.197, 18.54], [6.889, 5.316, 18.654], [9.71, 5.955, 13.892], [3.261, 3.998, 16.878], [6.728, 0.173, 16.964], [5.713, 7.306, 16.855], [1.004, 9.845, 17.115], [3.731, 6.681, 14.69], [4.458, 5.718, 19.803]]}, "structure_after_r2SCAN": {"cell_angstrom": [10.5, 10.5, 30.0], "elements": "O O O O O Si O Si O O O O Si O Si O Si O Si O O O O Si O Si Si Si O Si O O O Si O Si Si O Si Si O O Si O O Si O Si O O O O O O O Si Si O O O O Si O O O O O O Si O O Si O O O O Hf O Hf Hf Hf Hf O O O O O O O Hf O O O O O O Hf O Hf Hf O O O O O O Hf O O O O Hf O Hf O O O Hf O Hf O O O O Hf O O O O O Hf Hf Hf O O Hf Hf O O Hf O Hf Hf Hf O O O O O O Po O Po Po Ta O O Po O O O O O O Ta Ta O Ta O O", "tags": "11101000101010011001111111101001000111111101001000110011101000000100001011211122222121222121112122121111212211212121222222112212221211111211211211111111111111111111111111", "positions_angstrom": [[4.128, 1.818, 10.571], [2.567, 7.893, 10.208], [5.385, 6.203, 11.349], [7.817, 4.798, 8.172], [-0.055, 4.129, 12.342], [1.522, 1.25, 6.421], [5.402, 3.393, 7.915], [4.64, 0.647, 6.552], [6.06, 10.175, 13.124], [2.52, 8.545, 5.601], [3.919, 4.629, 9.92], [1.077, 5.396, 6.902], [4.418, 0.503, 9.639], [9.558, 6.74, 8.133], [8.636, 4.002, 7.016], [9.461, 0.966, 9.432], [2.752, 7.672, 11.817], [3.071, 0.876, 6.307], [10.462, 2.067, 8.775], [4.034, 8.356, 12.538], [1.449, 8.221, 12.642], [7.452, 6.76, 9.714], [5.022, 3.493, 16.304], [9.46, 5.485, 11.844], [10.051, 1.541, 11.96], [-0.114, 8.327, 12.227], [6.558, 9.799, 11.613], [1.106, 8.886, 6.319], [7.816, 5.654, 12.04], [4.436, 5.568, 5.92], [0.708, 10.421, 5.858], [0.651, 2.862, 10.014], [4.964, 9.688, 5.919], [10.241, 6.297, 6.714], [1.336, 2.779, 5.816], [5.729, 1.092, 13.913], [4.13, 5.22, 11.395], [7.851, 0.254, 11.389], [3.691, 2.42, 12.027], [9.381, 0.431, 10.949], [2.832, 6.043, 11.89], [9.409, 4.992, 10.235], [2.011, 4.146, 6.448], [10.187, 9.561, 11.202], [1.316, 8.785, 7.945], [4.153, 4.334, 8.4], [2.067, 2.48, 12.182], [5.995, 3.208, 6.391], [0.04, 7.7, 5.936], [4.352, 5.691, 7.541], [10.056, 6.974, 11.456], [7.956, 1.361, 16.339], [7.597, 3.036, 6.285], [9.241, 5.176, 6.046], [3.004, 10.25, 9.454], [0.579, 2.786, 11.618], [6.9, 6.71, 11.229], [9.753, 3.099, 7.757], [7.011, 8.273, 11.65], [5.626, 4.54, 5.526], [3.855, 8.33, 7.84], [4.02, 8.399, 6.21], [4.667, 7.1, 5.474], [5.421, 1.825, 5.787], [1.115, 1.322, 7.966], [5.484, 10.103, 10.463], [2.792, 3.655, 7.801], [5.012, 0.698, 8.137], [2.661, 8.774, 8.862], [3.067, 4.83, 5.406], [4.304, 3.895, 12.287], [8.626, 5.834, 9.102], [5.185, 9.738, 17.759], [7.05, 2.019, 13.901], [2.063, 1.415, 24.255], [9.588, 8.317, 16.696], [3.948, 9.781, 19.464], [9.039, 2.448, 20.469], [7.313, 7.813, 23.828], [2.062, 5.226, 22.732], [0.313, 7.814, 23.83], [0.313, 2.562, 23.83], [7.313, 6.34, 22.44], [9.083, -0.216, 20.601], [0.312, 9.064, 22.245], [2.116, -0.293, 20.447], [0.314, 1.091, 22.44], [5.564, 6.668, 24.254], [0.313, 3.814, 22.247], [7.446, 3.709, 20.071], [9.061, 9.107, 24.201], [5.626, 3.177, 20.486], [2.097, 4.804, 20.663], [0.042, 0.108, 15.743], [9.062, 1.415, 24.254], [3.842, 1.34, 19.218], [3.814, 7.813, 23.831], [7.312, 1.09, 22.44], [6.994, 3.461, 16.78], [5.562, 5.226, 22.732], [2.485, 1.847, 16.471], [0.063, 2.476, 18.394], [5.678, 9.991, 20.517], [7.704, -0.339, 18.412], [2.062, 6.666, 24.256], [9.26, 7.886, 19.724], [5.562, -0.023, 22.729], [9.063, 6.666, 24.255], [10.056, 2.468, 14.593], [8.999, 5.001, 20.527], [3.811, 3.812, 22.249], [0.533, 8.934, 20.174], [7.312, 9.064, 22.244], [2.41, 6.258, 19.264], [3.811, 9.063, 22.246], [1.922, 8.355, 15.611], [2.06, 9.108, 24.204], [2.062, -0.022, 22.73], [0.313, 6.341, 22.441], [9.063, -0.022, 22.729], [5.562, 1.417, 24.254], [5.562, 3.858, 24.206], [2.699, 3.499, 18.315], [0.166, -0.124, 18.535], [7.312, 2.562, 23.83], [3.813, 1.09, 22.441], [7.494, 2.436, 18.438], [3.812, 6.339, 22.444], [7.31, 3.813, 22.247], [2.06, 3.857, 24.207], [9.086, 1.156, 18.951], [9.063, 5.227, 22.731], [7.448, 9.029, 20.125], [2.447, 9.969, 17.787], [1.849, 4.304, 15.196], [1.889, 1.382, 18.501], [3.685, 3.275, 20.185], [9.062, 3.856, 24.203], [3.074, 5.747, 17.183], [10.198, 4.398, 14.841], [5.563, 9.108, 24.203], [0.273, 3.717, 20.124], [2.116, 6.385, 15.647], [3.813, 2.562, 23.831], [6.672, 7.39, 19.283], [6.546, 7.036, 13.908], [4.337, 1.586, 13.252], [5.437, 0.667, 15.46], [1.759, 2.325, 20.371], [9.409, 8.624, 13.547], [8.416, 7.342, 14.834], [8.43, 4.397, 15.844], [9.618, 6.611, 18.086], [8.925, 0.899, 14.537], [5.386, 6.465, 18.315], [3.971, 7.711, 18.932], [0.115, 5.995, 16.066], [4.861, 7.981, 14.471], [1.788, 7.507, 20.607], [0.561, 5.29, 18.773], [7.287, 9.124, 15.569], [0.939, 7.721, 18.217], [6.763, 4.857, 18.268], [9.603, 5.862, 13.625], [3.135, 3.535, 16.497], [6.586, -0.179, 16.778], [5.608, 6.946, 16.563], [0.847, 9.329, 16.815], [3.716, 6.364, 14.464], [4.312, 5.24, 19.467]]}, "run_times": ["melt and quench of 2 cells with the learned potential PET-MAD, 64 runs (170 atoms): 2,126 to 9,686 s each on 4 vCPUs (AMD EPYC, Intel Xeon).", "r²SCAN relaxation, 126 runs (170 atoms): 477 to 2,727 s each on 16 vCPUs (AMD EPYC, Intel Xeon).", "HSE06 single point, 4 runs (170 atoms): 732 to 1,342 s each on 16 vCPUs (AMD EPYC, Intel Xeon)."]}